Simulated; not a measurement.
{"formula": "WPd6Al", "space_group": "P4/mmm", "property": "relaxed structure and formation energy", "method": {"name": "r²SCAN", "program": "dft", "known_error": "On alloys and other crystals with few anions or none in our tests, it missed measured formation enthalpies by 0.05 eV per atom and volumes by 1.5% on average. Its competing phases and elements may have used any of our builds. Put on one zero, their energies agreed within 0.13 meV per atom in nine of ten, but about one magnetic run in fifty ended in another state."}, "notes": ["A learned potential took the relaxation's first steps, and DFT finished it. No distortion of lower symmetry was looked for, except any that an order of spins or orbitals brings, so the crystal may be unstable against one.", "The values with spin–orbit coupling rest on a further run, with no atom moved and the spins started along c. All the others leave it out.", "The hull is built from a list of measured and predicted phases of these elements, in the same method. Most of those were relaxed by a learned potential and then loosely by DFT, which in a few left the potential's cell as it was.", "In our tests the cohesive energies of 22 transition metals missed by 0.4 eV per atom on average, and a compound carries its elements' errors in proportion.", "The states at the Fermi level are averaged over about 0.1 eV.", "A label such as Pd1 counts that element's sites, in the structure's order.", "The formation energy is relative to bcc W, fcc Pd (ferromagnetic in r²SCAN, unlike the real metal; the moments lower that metal by about 10 meV per Pd atom) and fcc Al.", "Our list of phases has no other structure of this formula, so none was compared."], "caution": "Some of these results are doubtful; see the notes after them.", "structure": {"cell": {"a": 3.881, "c": 7.803}, "sites": [["W", "1a", 0, 0, 0], ["Pd", "1c", 0.5, 0.5, 0], ["Pd", "1d", 0.5, 0.5, 0.5], ["Pd", "4i", 0, 0.5, 0.2461], ["Al", "1b", 0, 0, 0.5]], "relaxed_in": "r²SCAN", "before_relaxation": {"source": "a calculated one from the Alexandria database", "space_group": "P4/mmm", "cell": {"a": 3.922, "c": 7.856}, "sites": [["W", "1a", 0, 0, 0], ["Pd", "1c", 0.5, 0.5, 0], ["Pd", "1d", 0.5, 0.5, 0.5], ["Pd", "4i", 0, 0.5, 0.2463], ["Al", "1b", 0, 0, 0.5]]}}, "values": {"formation_energy_eV_per_atom": -0.3, "energy_above_hull_meV_per_atom": 73, "cohesive_energy_eV_per_atom": 4.82, "band_gap_eV": 0.0, "states_at_fermi_level_per_eV_per_atom": 0.53, "unenhanced_sommerfeld_coefficient_mJ_per_K2_per_mol_of_atoms": 1.25, "density_g_per_cm3": 12.0, "volume_Å3_per_atom": 14.69, "magnetic_order": "ferromagnetic", "kind_of_order_is_decided_in_this_method": false, "net_moment_μB_per_formula_unit": 0.65, "formation_energy_with_spin_orbit_eV_per_atom": -0.298, "band_gap_with_spin_orbit_eV": 0.0, "dimensions_of_bonding": 3, "is_polar": false, "nearest_neighbours_Å": {"Pd–Pd": 2.73, "W–Pd": 2.73, "Pd–Al": 2.74}, "neighbours": {"W": "12 Pd (8 at 2.73 and 4 at 2.74 Å) [cuboctahedron]", "Pd1": "8 Pd at 2.73 Å and 4 W at 2.74 Å [cuboctahedron]", "Pd2": "4 Al at 2.74 Å and 8 Pd at 2.77 Å [cuboctahedron]", "Pd3": "2 W at 2.73 Å, 8 Pd (2 at 2.73, 4 at 2.74 and 2 at 2.77 Å) and 2 Al at 2.77 Å [cuboctahedron]", "Al": "12 Pd (4 at 2.74 and 8 at 2.77 Å) [cuboctahedron]"}, "shortest_distances_of_other_pairs_Å": {"W–W": 3.88, "Al–Al": 3.88, "W–Al": 3.9}, "lowest_mixture_of_other_formulas": [{"formula": "WPd8", "space_group": "I4/mmm", "share_of_atoms": 0.478, "formation_energy_eV_per_atom": -0.107, "structure_is_from": "Alexandria"}, {"formula": "Pd13Al5", "space_group": "C2/m", "share_of_atoms": 0.45, "formation_energy_eV_per_atom": -0.714, "structure_is_by_analogy": true}, {"formula": "W", "share_of_atoms": 0.072}], "energy_above_that_mixture_meV_per_atom": 73}, "notes_on_the_results": {"notes": ["The magnetic order is undecided, since the lowest states are too close to rank with confidence. DFT often gives a metal weak moments that the real one lacks, so this one's may not be real.", "Its states at the Fermi level have no value with spin–orbit coupling, since the ground state and the further runs with it and without it don't all have the same net moment, which may or may not be the coupling's doing.", "The moments vanish in a run with spin–orbit coupling, so the magnetic order that is given may exist only without it."]}, "run_times": {"relaxation_and_ground_state": ["The learned potential PET-MAD, first guess at the structure, which DFT may not use (8 atoms): 10 s on 4 vCPUs (Intel Xeon).", "r²SCAN single point, 10 runs: from 11 s (8 atoms, 72 k-points, spin-polarised) to 53 s (16 atoms, 196 k-points, spin-polarised, light settings) on 4 vCPUs (Intel Xeon), summing to 4.7 min.", "r²SCAN single point, 3 runs (16 atoms, spin-polarised): from 8 s (192 k-points, light settings) to 17 s (392 k-points) on 16 vCPUs, summing to 40 s.", "r²SCAN relaxation, 2 runs (8 atoms, 300 k-points, spin-polarised, 5 steps): 8 to 13 s each on 16 vCPUs.", "r²SCAN single point (16 atoms, 147 k-points, spin-polarised, light settings): 57 s on 4 vCPUs (Intel Xeon).", "r²SCAN single point with band energies (8 atoms, 784 k-points, bands at 175 k-points, spin-polarised): 11 s on 16 vCPUs (AMD EPYC).", "r²SCAN single point with density of states, 2 runs (8 atoms, 144 k-points, 1,152-point k-mesh for the density of states, spin-polarised): 36 to 42 s each on 4 vCPUs (Intel Xeon).", "r²SCAN+SOC single point with density of states, 2 runs (8 atoms, 144 k-points, 1,152-point k-mesh for the density of states): 38 to 51 s each on 16 vCPUs (Intel Xeon).", "r²SCAN+SOC single point with density of states (8 atoms, 144 k-points, 1,152-point k-mesh for the density of states): 1.7 min on 16 vCPUs (AMD EPYC).", "Together these used 99 vCPU-minutes."]}}